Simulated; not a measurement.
{"formula": "Sr2HfO4", "space_group": "I4/mmm", "property": "band gap", "method": {"name": "HSE06, without phonons or spin–orbit coupling, but for the values that name the coupling", "program": "dft"}, "notes": ["The change that spin–orbit coupling makes to the gap is from HSE06 made self-consistent with it.", "Coordinates of k are in the reciprocal axes of the conventional cell."], "caution": "The crystal's structure or ground state is in some doubt; see the notes after the results.", "structure": {"cell": {"a": 4.09, "c": 12.745}, "sites": [["Sr", "4e", 0, 0, 0.3526], ["Hf", "2a", 0, 0, 0], ["O", "4c", 0, 0.5, 0], ["O", "4e", 0, 0, 0.1643]], "relaxed_in": "r²SCAN", "starting_structure": "a calculated one from the Materials Project"}, "values": {"band_gap_eV": 5.27, "gap_type": "indirect", "valence_top_at": "zone-boundary point k = (0.5, 0.5, 0)", "conduction_bottom_at": "Γ", "least_direct_gap_eV": 5.44, "least_direct_gap_at": "Γ", "band_gap_with_spin_orbit_eV": 5.26, "least_direct_gap_with_spin_orbit_eV": 5.38}, "ground_state": {"method": "r²SCAN", "program": "dft", "energy_above_hull_meV_per_atom": 25, "band_gap_eV": 4.28, "band_gap_with_spin_orbit_eV": 4.27, "magnetic_order": "none"}, "notes_on_the_results": {"notes": ["The remaining notes are on the crystal's structure and ground state.", "Another structure of this formula, one from the Materials Project in space group P4_2/ncm, lies 13 meV per atom below the crystal."], "on_the_method": {"known_error": "In our tests on crystals other than halides to which it gave 4 to 6 eV, HSE06 missed 14 measured band gaps by 0.4 eV on average, nearly always too narrow, and 28 edges of absorption by as much, either way."}}, "run_times": {"this_property": ["HSE06 single point with band energies (7 atoms, 75 k-points, bands at 6 k-points): 13 s on 16 vCPUs (AMD EPYC).", "HSE06 single point (7 atoms, 32 k-points): 7 s on 16 vCPUs (AMD EPYC).", "HSE06+SOC single point (7 atoms, 32 k-points): 16 s on 16 vCPUs (AMD EPYC).", "Together these used 9.6 vCPU-minutes."]}}